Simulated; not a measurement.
{"formula": "YNi4Ga6", "space_group": "P-6m2", "property": "electric field gradients and quadrupole couplings", "method": {"name": "r²SCAN", "program": "our DFT code", "known_error": "In our tests on 74 crystals, 83 quadrupole couplings of various elements lay typically 10% from the measured ones, and within 25% four times in five, though small ones can be far off."}, "notes": ["The gradients are for atoms at rest. Vzz is the tensor's principal value of largest size. A coupling is the size of eQVzz/h, for the isotope's tabulated quadrupole moment Q (Stone, IAEA, INDC(NDS)-0833, 2021). A site's number counts its element's sites in the structure's order."], "caution": "Some of these results are doubtful; see the notes after them.", "structure": {"cell": {"a": 6.867, "c": 3.897}, "sites": [["Y", "1a", 0, 0, 0], ["Ni", "1c", "1/3", "2/3", 0], ["Ni", "3k", 0.7904, 0.2096, 0.5], ["Ga", "3j", 0.5344, 0.4656, 0], ["Ga", "3k", 0.1975, 0.8025, 0.5]], "relaxed_in": "r²SCAN", "starting_structure": "a calculated one from the Alexandria database"}, "values": {"sites": {"Y": {"Vzz_1e21_V_per_m2": -4.63, "asymmetry": 0.0}, "Ni1": {"Vzz_1e21_V_per_m2": -1.94, "asymmetry": 0.0, "isotope": "61Ni", "quadrupole_coupling_size_MHz": 7.59, "highest_NQR_line_MHz": 3.8}, "Ni2": {"Vzz_1e21_V_per_m2": -1.91, "asymmetry": 0.25, "isotope": "61Ni", "quadrupole_coupling_size_MHz": 7.5, "highest_NQR_line_MHz": 3.79}, "Ga1": {"Vzz_1e21_V_per_m2": -3.53, "asymmetry": 0.21, "Vzz_axis": "along c", "isotope": "69Ga", "quadrupole_coupling_size_MHz": 14.6, "highest_NQR_line_MHz": 7.35}, "Ga2": {"Vzz_1e21_V_per_m2": 1.53, "asymmetry": 0.97, "Vzz_axis": "along c", "isotope": "69Ga", "quadrupole_coupling_size_MHz": 6.35, "highest_NQR_line_MHz": 3.63}}}, "ground_state": {"method": "r²SCAN", "program": "our DFT code", "energy_above_hull_meV_per_atom": 59, "magnetic_order": "none"}, "notes_on_the_results": {"notes": ["By Löwdin's projections, Ga1's p orbital along the axis of Vzz holds 0.82 electrons, and the two across it 0.75 each on average; Ga2's p orbital along the axis of Vzz holds 0.75 electrons, and the two across it 0.77 each on average. These counts move charge from anions to cations, so they compare only between sites with like neighbours, and to about 0.03 electron. In our tests an imbalance of under 0.2 electron followed the gradient poorly.", "The gradient at Ni1 and Ni2 is less sure than the known error says. In our repeats of gradients over 0.3 × 10²¹ V/m² that passed our other checks, our DFT code's and VASP's sizes differed by over a quarter at 17 of 48 sites of Ni and 12 of 44 of Ir, against 4% of all others.", "At Y, Ni1 and Ni2, a coarser mesh of k-points may change the gradient by up to a quarter, or by 0.04 × 10²¹ V/m² where it is small.", "Where the asymmetry is near 1, Vzz's sign and axis say little."]}, "run_times": {"this_property": ["Our DFT code, r²SCAN single point with electric field gradients (11 atoms, 1,600 k-points): 20 s on 16 vCPUs (AMD EPYC).", "Our DFT code, r²SCAN single point with electric field gradients (11 atoms, 637 k-points): 40 s on 4 vCPUs (Intel Xeon).", "Our DFT code, r²SCAN single point (11 atoms, 637 k-points): 82 s on 4 vCPUs (Intel Xeon).", "Together these used 13 vCPU-minutes."]}}